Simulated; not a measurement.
{"formula": "Bi2Te3", "space_group": "C2/m", "property": "spin–orbit splittings at the band edges", "method": {"name": "r²SCAN with spin–orbit coupling", "program": "dft", "known_error": "In our tests on 11 semiconductors with no atom heavier than tellurium, r²SCAN's split-off energies were typically 5% under the measured ones (in Carrier and Wei, arXiv:cond-mat/0403409), while its gaps are usually too narrow, and its spin splittings have had only one test against measurement (Sakano et al., arXiv:1205.3005)."}, "notes": ["The bands, and so the gap, were made self-consistent with spin–orbit coupling, with no atom moved.", "The remaining notes are on the crystal's structure and ground state.", "Without spin–orbit coupling, the gap in r²SCAN+rVV10 of a compound of Pb, Bi or Po can be far wider than the real one, as it is in PbTe and Bi₂Te₃.", "With spin–orbit coupling a gap in r²SCAN+rVV10 is usually too narrow, so it needn't be nearer the real one than the gap without."], "structure": {"cell": {"a": 15.744, "b": 4.322, "c": 10.213, "beta": 94.43}, "sites": [["Bi", "4i", 0.0222, 0, 0.2892], ["Bi", "4i", 0.232, 0, 0.6937], ["Te", "4i", 0.1734, 0, 0.1362], ["Te", "4i", 0.3641, 0, 0.5046], ["Te", "4i", 0.4287, 0, 0.1385]], "relaxed_in": "r²SCAN+rVV10", "starting_structure": "a calculated one from the Materials Cloud three-dimensional crystals database, as copied in the data set Massive Atomic Diversity"}, "values": {"r²SCAN_gap_without_the_coupling_eV": 0.36, "r²SCAN_gap_with_the_coupling_eV": 0.0}, "measured": ["Measured on Bi2Te3 (rhombohedral tetradymite, R-3m): band gap 0.13 eV (earlier experiments).", "Measured on Bi2Te3 (trigonal, R-3m): band gap 0.13 eV."], "ground_state": {"method": "r²SCAN+rVV10", "program": "dft", "energy_above_hull_meV_per_atom": 66, "magnetic_order": "none"}, "notes_on_the_results": {"notes": ["With the coupling any gap is under 0.05 eV in this functional, so there are no band edges to tell of.", "HSE06 with the coupling keeps a gap, of 0.15 eV.", "The remaining notes are on the crystal's structure and ground state.", "The crystal lies 66 meV per atom above another structure of this formula, a measured one (COD 9012064) in space group R-3m."]}, "run_times": {"this_property": ["r²SCAN single point, 2 runs (10 atoms): 13 s (36 k-points) and 16 s (120 k-points) on 4 vCPUs.", "r²SCAN single point with band energies, 3 runs (10 atoms, 81 k-points): from 17 s (bands at 132 k-points) to 24 s (bands at 47 k-points) on 16 vCPUs, summing to 59 s.", "r²SCAN single point with band energies (10 atoms, 81 k-points, bands at 20 k-points): 14 s on 4 vCPUs (AMD EPYC).", "r²SCAN+SOC single point with band energies (10 atoms, 60 k-points, with a search for the band edges over many further k-points): 10 min on 16 vCPUs (Intel Xeon).", "Together these used 3.0 vCPU-hours."]}}